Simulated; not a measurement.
{"formula": "C14H12BClN2O2", "space_group": "C2/m", "property": "orbital make-up of the electronic states", "method": {"name": "r²SCAN+rVV10, with Löwdin's projections of the states", "program": "our DFT code", "known_error": "In our tests on 61 crystals, our DFT code and VASP agreed within 0.05 eV on a centre and 1 point on a share nine times in ten, but another choice of orbitals often changes a share by 10 to 60% of itself, and typically moves a centre by 0.1 eV, or by 0.3 for an early metal's d and 0.7 for a metal's p."}, "notes": ["Our DFT code projects the states on free atoms' orbitals, made orthogonal by Löwdin's method, and our own script averages over energy, so counts and shares are approximate.", "A shell's centre is the mean energy of the middle 80% of its filled states, over all its element's atoms, and its marks are the means around their 10% and 90% points. Its count includes its share of the bonds, so a formally empty shell has one too.", "What a shell has below the lowest energy that is counted, as in the 2s bands of N, O and F, is left out, so its count can be short.", "Energies are from the valence-band top, and states are counted down to −12 eV. A shell may have gaps between its marks, so its centre is a mean and needn't be a level. Weight in a distant band can pull a mark far out, and the centre too.", "The shares of the highest filled and the lowest empty state are means over any states that are degenerate with them. Those within 0.3 eV can differ, since a flatter band nearby can outweigh that state.", "The rest of the states lies in shells that aren't named, such as most elements' outer s, or in no orbital, as between the atoms.", "The remaining notes are on the crystal's structure and ground state.", "In a crystal of molecules, the gap in r²SCAN+rVV10 was typically 35 to 45% narrower than by G₀W₀ in our tests."], "caution": "The crystal's structure or ground state is in some doubt; see the notes after the results.", "structure": {"cell": {"a": 11.872, "b": 11.516, "c": 9.467, "beta": 97.77}, "sites": [["C", "4i", 0.0767, 0, 0.2232], ["C", "4i", 0.1254, 0, 0.0941], ["C", "4i", 0.2948, 0, 0.5604], ["C", "4i", 0.3789, 0, 0.2989], ["C", "8j", 0.0534, 0.1082, 0.2826], ["C", "8j", 0.0787, 0.2081, 0.2149], ["C", "8j", 0.1265, 0.1991, 0.0873], ["C", "8j", 0.1418, 0.3946, 0.638], ["C", "8j", 0.1833, 0.3962, 0.5077], ["H", "8j", 0.0151, 0.1108, 0.3803], ["H", "8j", 0.0634, 0.2933, 0.2562], ["H", "8j", 0.1287, 0.3131, 0.6909], ["H", "8j", 0.1458, 0.2775, 0.0315], ["H", "8j", 0.1999, 0.3147, 0.4572], ["H", "8j", 0.196, 0.099, 0.8588], ["B", "4i", 0.2453, 0, 0.7061], ["O", "8j", 0.224, 0.1046, 0.7646], ["N", "8j", 0.1491, 0.0997, 0.0281], ["Cl", "4i", 0.4314, 0, 0.1357]], "relaxed_in": "r²SCAN+rVV10", "starting_structure": "a measured one from the Crystallography Open Database"}, "values": {"filled_shells": {"C 2p": {"electrons_per_atom": 2.8, "centre_eV": -4.43, "lower_mark_eV": -9.2, "upper_mark_eV": -0.6}, "H 1s": {"electrons_per_atom": 0.7, "centre_eV": -5.59, "lower_mark_eV": -9.5, "upper_mark_eV": -2.5}, "B 2p": {"electrons_per_atom": 1.3, "centre_eV": -3.99, "lower_mark_eV": -7.4, "upper_mark_eV": -1.9}, "O 2p": {"electrons_per_atom": 4.9, "centre_eV": -3.3, "lower_mark_eV": -7.3, "upper_mark_eV": -1.0}, "N 2p": {"electrons_per_atom": 3.6, "centre_eV": -3.62, "lower_mark_eV": -9.4, "upper_mark_eV": -0.5}, "Cl 3p": {"electrons_per_atom": 5.1, "centre_eV": -2.72, "lower_mark_eV": -6.0, "upper_mark_eV": -0.9}}, "shares_within_0.3_eV_of_the_valence_band_top_percent": {"C 2p": 79, "Cl 3p": 14, "O 2p": 4, "N 2p": 3, "the rest": 1}, "shares_within_0.3_eV_of_the_conduction_band_bottom_percent": {"C 2p": 70, "N 2p": 26, "O 2p": 1, "the rest": 3}, "shares_of_the_highest_filled_state_percent": {"C 2p": 72, "Cl 3p": 18, "O 2p": 6, "N 2p": 2, "the rest": 1}, "shares_of_the_lowest_empty_state_percent": {"C 2p": 70, "N 2p": 26, "O 2p": 1, "the rest": 3}}, "ground_state": {"method": "r²SCAN+rVV10", "program": "our DFT code", "energy_above_hull_meV_per_atom": 247, "magnetic_order": "none"}, "notes_on_the_results": {"notes": ["The remaining notes are on the crystal's structure and ground state.", "Its volume ends 8% smaller and its cell's a ends 6% shorter than in the measured structure from which it began. The calculation leaves out thermal and zero-point expansion."]}, "run_times": {"this_property": ["Our DFT code, r²SCAN+rVV10 single point with density of states (64 atoms, 3×3×3 k-mesh, 294-point k-mesh for the density of states): 1.7 min on 16 vCPUs (Intel Xeon)."]}}